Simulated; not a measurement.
{"reaction": "SiH3(iPr) → SiH4 + propene", "what": "β-Hydride elimination from iPr in isopropylsilane, in the gas", "ligands": {"iPr": "isopropyl"}, "about": "Each species is calculated as one uncharged molecule in vacuum, in its lowest form found, whatever its form in a real solid, liquid or vapour. Molecules are chosen to fill series, and some have never been made.", "series": ["β-Hydride elimination from iPr in MH3(iPr), in the gas", "β-Hydride elimination from X in SiH3X, in the gas", "β-Hydride elimination from iPr in Si(iPr)Z3, in the gas"], "method": {"program": "The DFT code, in Gaussian basis sets, with all electrons and scalar relativity (X2C).", "structures": "Shapes, conformers and spins were searched with the learned potential OrbMol-v2. The lowest few of each spin were then relaxed in PBE0-D3(BJ), which also gave the harmonic vibrations. That used x2c-TZVPPall on C and H, and the energies' basis on other atoms.", "energies": "Single points on those structures, each with a search for lower electronic states, in x2c-TZVPPall (quadruple zeta from K on) with added diffuse functions, and with no counterpoise correction. Open shells are unrestricted, and so is a singlet where that lowers it. Each species has the spin that is lowest in ωB97M-V, which is the main method. ωB97M(2) is a double hybrid.", "CCSD(T)": "On restricted Hartree–Fock orbitals, in x2c-TZVPPall, plus MP2's change on going to x2c-QZVPPall with added diffuse functions. Hf to Hg instead have cc-pwCVTZ-PP and cc-pwCVQZ-PP, with core potentials. The valence is correlated, with any shells just under it, and the rest is frozen. It isn't extrapolated to a complete basis.", "thermal_terms": "An ideal gas at 1 bar, of rigid rotors with PBE0-D3(BJ)'s unscaled harmonic vibrations. The entropy of modes under about 100 cm⁻¹ is damped by Grimme's formula. Only one conformer counts, so entropies and free energies of floppy molecules are rough. All the methods share these terms, and the spin–orbit shift.", "charges_and_bond_orders": "Intrinsic charges and spin populations come from the DFT code's own form of intrinsic atomic orbitals, and bond orders are Wiberg–Mayer indices in similar orbitals.", "spin_orbit_coupling": "Only degenerate radicals' first-order lowering is counted, from their PBE0 orbitals, or for a free atom from the DFT code's built-in PBE atom."}, "check_against_measurements": "This kind of step is unchecked, as the check had no such case. On 16 measured enthalpies of reductive elimination (of H2, CH4, SiH4 or a halogen, mostly from groups 13 and 14), ωB97M-V is off by a mean of 11 kJ/mol (3.7%), and passes the marks that were set beforehand.", "check_of_the_search": "Of 139 random reactions that were searched again, with 2.5 times the effort and other random starts, 0 of 263 species and 2 of 32 saddles came out over 4 kJ/mol lower. The largest fall in a barrier was 41 kJ/mol (13%). The reaction enthalpies moved by a mean of 0.1 kJ/mol (0.04%). That leaves out 1 whose repeat hadn't ended.", "products_less_reactants": {"enthalpy_at_298_K_kJ_per_mol": {"ωB97M-V": 109.4, "PBE0-D3(BJ)": 120.4, "r²SCAN-D4": 111.2, "ωB97M(2)": 109.8, "CCSD(T)": 104.9}, "agreement": "The 5 values agree on its sign. They span 15 kJ/mol, or 14% of ωB97M-V's.", "its_parts_kJ_per_mol": {"ωB97M-V electronic energy": 124.9, "spin–orbit shift": 0.0, "PBE0-D3(BJ) zero-point energy": -19.1, "heating to 298 K": 3.6}, "PBE0-D3(BJ)_entropy_at_298_K_J_per_mol_K": 143, "ωB97M-V_Gibbs_energy_at_1_bar_kJ_per_mol": {"298 K": 67, "500 K": 38, "700 K": 10}, "D3(BJ)_dispersion's_part_of_PBE0's_value_kJ_per_mol": 10.0}, "barrier": {"path": "One step, in the reactant's spin, in which a hydrogen moves from the ligand's β carbon to the centre, through a four-membered ring. No other mechanism was searched, and one may be faster.", "search": "It's the lowest found in 16 tries with the learned potential OrbMol-v2, refined in PBE0-D3(BJ). It was followed downhill to both sides in PBE0-D3(BJ) too.", "check_against_measurements": "This reaction counts as unchecked, as the check had too few cases like it. A check on 9 measured activation energies (of β-hydride elimination from alkyls of B, Al and Ga, and of the decay of SiH4, Si2H6 and GeH4) missed its marks, as only 5 gave a saddle in PBE0. With ωB97M-V added for such saddles, 9 of the same cases give one, and ωB97M-V is off by a mean of 10 kJ/mol (6.3%), and most on Si2H6, whose saddle lies under its products. Its changes between like molecules are 83% off, and too few are clear for a verdict.", "from_the_separate_reactants_to_the_saddle_without_tunnelling": {"enthalpy_at_298_K_kJ_per_mol": {"ωB97M-V": 329.6, "PBE0-D3(BJ)": 317.7, "r²SCAN-D4": 309.7, "ωB97M(2)": 338.2, "CCSD(T)": 334.8}, "agreement": "The 5 values agree on its sign. They span 28 kJ/mol, or 9% of ωB97M-V's.", "its_parts_kJ_per_mol": {"ωB97M-V electronic energy": 342.8, "spin–orbit shift": 0.0, "PBE0-D3(BJ) zero-point energy": -11.6, "heating to 298 K": -1.6}, "PBE0-D3(BJ)_entropy_at_298_K_J_per_mol_K": -6, "ωB97M-V_Gibbs_energy_at_1_bar_kJ_per_mol": {"298 K": 331, "500 K": 333, "700 K": 334}, "D3(BJ)_dispersion's_part_of_PBE0's_value_kJ_per_mol": -0.4}, "saddle_in_PBE0-D3(BJ)": {"imaginary_wavenumber_cm⁻¹": 1095, "breaking": [{"bond": "C–H", "length_Å": 1.584, "order": 0.33}, {"bond": "Si–C", "length_Å": 2.205, "order": 0.54}], "forming": [{"bond": "Si–H", "length_Å": 1.61, "order": 0.61}], "moving_hydrogen's_intrinsic_charge_e": -0.01, "centre's_intrinsic_charge_e": 0.51, "atoms_Å": "Si 0.000 0.000 0.000; H 0.340 1.411 -0.356; H 0.075 -1.471 0.247; H -1.498 0.089 -0.231; C 2.234 -1.792 -1.287; C 2.021 -0.388 -0.792; C 2.277 -0.041 0.543; H 3.276 -1.938 -1.588; H 2.005 -2.524 -0.511; H 1.608 -2.019 -2.151; H 2.149 0.398 -1.527; H 0.912 0.176 1.315; H 2.575 -0.815 1.243; H 2.589 0.965 0.793"}}, "rates": {"method": "Transition-state theory for this one path, with no tunnelling or recrossing. It's capped where the step or its reverse would outrun the collisions of hard spheres 5 Å across. It's the forward rate alone, in the high-pressure limit, so a small molecule at a reactor's pressure can be far slower, and a surface far faster. The rates aren't checked against measurements, and an error of 10 kJ/mol changes one 8-fold at 300 °C. The methods share their entropies, whose error can be tenfold too, and isn't in the spread.", "200 °C": {"log10_of_the_rate_per_s": {"ωB97M-V": -23.7, "PBE0-D3(BJ)": -22.4, "r²SCAN-D4": -21.5, "ωB97M(2)": -24.7, "CCSD(T)": -24.3}, "spread_across_methods_in_powers_of_ten": 3.1, "in_ωB97M-V": {"set_by": "the saddle", "ΔH_kJ_per_mol": 329, "log10_of_the_prefactor_of_exp(−ΔH/RT)_per_s": 12.6}}, "300 °C": {"log10_of_the_rate_per_s": {"ωB97M-V": -17.3, "PBE0-D3(BJ)": -16.2, "r²SCAN-D4": -15.5, "ωB97M(2)": -18.1, "CCSD(T)": -17.8}, "spread_across_methods_in_powers_of_ten": 2.6, "in_ωB97M-V": {"set_by": "the saddle", "ΔH_kJ_per_mol": 328, "log10_of_the_prefactor_of_exp(−ΔH/RT)_per_s": 12.6}}, "400 °C": {"log10_of_the_rate_per_s": {"ωB97M-V": -12.8, "PBE0-D3(BJ)": -11.9, "r²SCAN-D4": -11.2, "ωB97M(2)": -13.4, "CCSD(T)": -13.2}, "spread_across_methods_in_powers_of_ten": 2.2, "in_ωB97M-V": {"set_by": "the saddle", "ΔH_kJ_per_mol": 328, "log10_of_the_prefactor_of_exp(−ΔH/RT)_per_s": 12.7}}}, "species": [{"species": "SiH3(iPr)", "name": "isopropylsilane", "formula": "C3H10Si", "spin": "singlet", "starts_relaxed": {"by the learned potential": 16, "by DFT, until clearly higher": 1}, "in_PBE0-D3(BJ)": {"bonds_to_the_centre": [{"ligand": "H", "count": 3, "distances_Å": {"Si–H": 1.488}, "bond_order": 0.96, "relaxed_force_constant_N_per_m": 278, "ligand's_intrinsic_charge_e": -0.12}, {"ligand": "iPr", "count": 1, "distances_Å": {"Si–C": 1.883}, "bond_order": 0.91, "relaxed_force_constant_N_per_m": 271, "ligand's_intrinsic_charge_e": -0.24}], "angles_degrees": {"C–Si–H": [110, 111], "H–Si–H": [108, 109]}, "centre's_charge_e": {"intrinsic": 0.62, "Bader": 2.7}, "dipole_moment_D": 0.9, "highest_filled_level_eV": -8.12, "orbital_gap_eV": 7.92, "zero_point_energy_kJ_per_mol": 309.8, "entropy_at_298_K_J_per_mol_K": 327, "strongest_harmonic_infrared_bands_[cm⁻¹,km/mol]": [[922, 213], [944, 76], [2205, 320], [3030, 71], [3097, 53]], "atoms_Å": "Si 0.000 0.000 0.000; H -0.231 1.382 0.502; H -0.547 -0.960 1.000; H -0.749 -0.174 -1.275; C 2.074 -1.724 -0.810; C 1.837 -0.324 -0.252; C 2.614 -0.102 1.043; H 3.140 -1.902 -0.980; H 1.725 -2.490 -0.111; H 1.555 -1.882 -1.758; H 2.179 0.409 -0.993; H 2.288 -0.798 1.821; H 3.685 -0.265 0.888; H 2.485 0.911 1.430"}}, {"species": "SiH4", "name": "silane", "formula": "H4Si", "spin": "singlet", "starts_relaxed": {"by the learned potential": 16, "by DFT, until clearly higher": 3}, "in_PBE0-D3(BJ)": {"bonds_to_the_centre": [{"ligand": "H", "count": 4, "distances_Å": {"Si–H": 1.484}, "bond_order": 0.98, "relaxed_force_constant_N_per_m": 286, "ligand's_intrinsic_charge_e": -0.11}], "angles_degrees": {"H–Si–H": [109]}, "centre's_charge_e": {"intrinsic": 0.46, "Bader": 2.68}, "dipole_moment_D": 0.0, "highest_filled_level_eV": -9.85, "orbital_gap_eV": 9.75, "zero_point_energy_kJ_per_mol": 81.3, "entropy_at_298_K_J_per_mol_K": 205, "strongest_harmonic_infrared_bands_[cm⁻¹,km/mol]": [[904, 364], [2238, 315]], "atoms_Å": "Si 0.000 0.000 0.000; H -0.189 -1.051 -1.030; H -1.316 0.583 0.359; H 0.622 -0.597 1.207; H 0.883 1.065 -0.537"}}, {"species": "propene", "name": "propene", "formula": "C3H6", "smiles": "C=CC", "spin": "singlet"}], "run_times": ["search over shapes, conformers and spins, with the learned potential OrbMol-v2, 3 runs (5 to 14 atoms): 9 to 19 s each on 4 vCPUs (AMD EPYC).", "PBE0-D3(BJ) relaxations and vibrations, in the DFT code, 3 runs (5 to 14 atoms): 12 to 49 s each on 4 vCPUs (AMD EPYC, Intel Xeon).", "single points in four functionals, with PBE0's charges and bond orders, in the DFT code, 4 runs (5 to 14 atoms): 12 to 105 s each on 4 vCPUs (AMD EPYC).", "CCSD(T) in a triple-zeta basis, and MP2 in a quadruple-zeta one, in the DFT code, 2 runs (14 atoms): 27 to 36 s each on 16 vCPUs (AMD EPYC).", "CCSD(T) in a triple-zeta basis, and MP2 in a quadruple-zeta one, in the DFT code (5 atoms): 3 s on 4 vCPUs (AMD EPYC).", "CCSD(T) in a triple-zeta basis, and MP2 in a quadruple-zeta one, in the DFT code (9 atoms): 7 s on 8 vCPUs (AMD EPYC).", "search for the saddle point, with the learned potential OrbMol-v2 (14 atoms): 156 s on 4 vCPUs (AMD EPYC).", "PBE0-D3(BJ) saddle search and vibrations, in the DFT code (14 atoms): 163 s on 4 vCPUs (AMD EPYC)."]}